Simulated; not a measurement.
{"formula": "Ta2MnB2", "space_group": "P4/mbm", "property": "plasma frequency and Fermi velocity", "method": {"name": "r²SCAN", "program": "The DFT code and BoltzTraP2 26.3.1", "known_error": "In our tests on 28 metals, its plasma frequencies missed the measured ones by 13% in the median and were mostly too high, most of all in the magnets Fe and FeSn, at 1.7 and 2.6 times the measured."}, "notes": ["BoltzTraP2 interpolated the bands from 1044 irreducible k-points. The sums over the Fermi surface are at 300 K, without spin–orbit coupling, averaged over magnetic domains. The plasma frequency is Drude's, unscreened. All electrons are taken to have one mean free path λ, which isn't calculated. Correlations that make electrons heavier are left out.", "These are the figures of the magnetic order that is given, and can change much with that order.", "The remaining notes are on the crystal's structure and ground state.", "r²SCAN can give a metal moments that are too large, or that the real one lacks, and can choose the wrong order."], "structure": {"cell": {"a": 5.821, "c": 3.304}, "sites": [["Ta", "4g", 0.18, 0.68, 0], ["Mn", "2b", 0, 0, 0.5], ["B", "4h", 0.3873, 0.8873, 0.5]], "relaxed_in": "r²SCAN", "starting_structure": "a calculated one, made by putting other elements into a structure from the Materials Project or the Crystallography Open Database and relaxing it with the learned potential PET-OMat"}, "values": {"plasma_frequency_eV": 2.84, "rms_fermi_velocity_1e5_m_per_s": 2.89, "resistivity_times_mean_free_path_1e-16_ohm_m2": 19.4, "lowest_plasma_frequency_eV": 2.63, "highest_plasma_frequency_eV": 3.21, "resistivity_times_mean_free_path_along_best_axis_1e-16_ohm_m2": 14.8, "resistivity_times_mean_free_path_along_worst_axis_1e-16_ohm_m2": 23.0}, "ground_state": {"method": "r²SCAN", "program": "dft", "energy_above_hull_meV_per_atom": 10, "magnetic_order": "antiferromagnetic"}, "notes_on_the_results": {"notes": ["The plasma frequency is 2.63 eV in the ab plane and 3.21 along c, with a root mean square of 2.84. On their own k-mesh, these sums have 0.41 states per eV and atom at the Fermi level.", "The resistivity times λ is 23.0 × 10⁻¹⁶ Ω m² in the ab plane and 14.8 along c, with a harmonic mean of 19.4."]}, "run_times": {"this_property": ["r²SCAN single point with band energies, 9 runs (20 atoms, 400 k-points, spin-polarised): from 29 s (bands at 72 k-points) to 64 s (bands at 320 k-points) on 16 vCPUs (AMD EPYC), summing to 6.5 min.", "BoltzTraP2, band interpolation and Boltzmann transport, 4 runs (20 atoms): from 6 s (18 bands, 72 irreducible k-points) to 14 s (20 bands, 1,044 irreducible k-points) on 4 vCPUs (AMD EPYC), summing to 34 s.", "Together these used 1.8 vCPU-hours."]}}